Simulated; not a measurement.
{"formula": "TaNb2Si2", "space_group": "P4/mbm", "property": "orbital make-up of the electronic states", "method": {"name": "r²SCAN, with Löwdin's projections of the states", "program": "our DFT code", "known_error": "In our tests on 61 crystals, our DFT code and VASP agreed within 0.05 eV on a centre and 1 point on a share nine times in ten, but another choice of orbitals often changes a share by 10 to 60% of itself, and typically moves a centre by 0.1 eV, or by 0.3 for an early metal's d and 0.7 for a metal's p."}, "notes": ["Our DFT code projects the states on free atoms' orbitals, made orthogonal by Löwdin's method, and our own script averages over energy, so counts and shares are approximate.", "A shell's centre is the mean energy of the middle 80% of its filled states, over all its element's atoms, and its marks are the means around their 10% and 90% points. Its count includes its share of the bonds, so a formally empty shell has one too.", "Energies are from the Fermi level, and states are counted down to −17 eV. A shell may have gaps between its marks, so its centre is a mean and needn't be a level. Weight in a distant band can pull a mark far out, and the centre too.", "Densities of states are of both spins, and are converged to about 5%, except beside narrow peaks and in dips. Those at the Fermi level are averaged over about 0.1 eV, so beside a steep edge they take in its tail.", "The rest of the states lies in shells that aren't named, such as most elements' outer s, or in no orbital, as between the atoms. Most metals' empty p shells aren't projected on, so their neighbours' counts and shares take in part of that weight.", "These states are calculated without spin–orbit coupling, which would split Ta 5d."], "structure": {"cell": {"a": 6.711, "c": 3.499}, "sites": [["Ta", "2a", 0, 0, 0], ["Nb", "4h", 0.1721, 0.6721, 0.5], ["Si", "4g", 0.3726, 0.8726, 0]], "relaxed_in": "r²SCAN", "starting_structure": "a calculated one from the Alexandria database"}, "values": {"filled_shells": {"Ta 5d": {"electrons_per_atom": 4.0, "centre_eV": -2.68, "lower_mark_eV": -5.9, "upper_mark_eV": -0.7}, "Nb 4d": {"electrons_per_atom": 4.5, "centre_eV": -3.07, "lower_mark_eV": -6.7, "upper_mark_eV": -1.0}, "Si 3p": {"electrons_per_atom": 2.8, "centre_eV": -4.39, "lower_mark_eV": -7.3, "upper_mark_eV": -2.4}}, "states_at_the_fermi_level_per_eV_per_atom": 0.59, "mean_states_per_eV_per_atom_in_ranges_from_the_fermi_level": {"−1.5 to 0 eV": 0.36, "−0.3 to 0 eV": 0.5, "0 to 0.3 eV": 0.56, "0 to 1.5 eV": 0.6}, "shares_at_the_fermi_level_percent": {"Nb 4d": 47, "Ta 5d": 39, "Si 3p": 8, "the rest": 6}, "states_at_the_fermi_level_per_eV_per_atom_of_its_element": {"Ta 5d": 1.15, "Nb 4d": 0.68, "Si 3p": 0.12}}, "ground_state": {"method": "r²SCAN", "program": "our DFT code", "energy_above_hull_meV_per_atom": 13, "magnetic_order": "none"}, "notes_on_the_results": {"notes": ["Within 1.5 eV of the Fermi level the density of states, per eV and atom and averaged over about 0.1 eV, is highest (0.73) at +0.55 eV. Within 1.5 eV of the Fermi level it is lowest (0.22) at −0.45 eV."]}, "run_times": {"this_property": ["Our DFT code, r²SCAN single point with density of states (10 atoms, 360 k-points, 1,900-point k-mesh for the density of states): 15 s on 16 vCPUs (AMD EPYC)."]}}